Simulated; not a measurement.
{"formula": "Rb2BiPuS4", "space_group": "P2/m", "property": "effective masses", "method": {"name": "r²SCAN+rVV10 without spin–orbit coupling or phonons, as the bare bands' conductivity masses, averaged over each edge's carriers at 300 K", "program": "The DFT code and BoltzTraP2 26.3.1"}, "notes": ["A carrier's mass is the harmonic mean over directions.", "The distance to the next band is the least at one k-point, among the states within 0.1 eV of the edge.", "The moments are held in their order, which a real crystal may have lost at 300 K. Another order, even of nearly the same energy, can halve or double a heavy mass.", "Values are capped at 50 mₑ. A heavier mass is only rough, and the interpolation's noise can make it far too light.", "In reality an actinide's 5f bands are much changed by spin–orbit coupling and by correlation, which are left out, so the figures for any edge that is made of them are only a rough guide.", "The remaining notes are on the crystal's structure and ground state.", "A partly filled 5f shell has several states in r²SCAN, and a calculation can end in one that is up to 0.1 eV per atom above the lowest, with another gap and another ranking of the magnetic orders.", "r²SCAN puts the filled 5f levels of plutonium too high and the empty ones too low, so the real gap may be much wider than r²SCAN's.", "The ground state's two gaps alone don't show whether spin–orbit coupling has inverted the bands.", "With spin–orbit coupling a gap in r²SCAN+rVV10 is usually too narrow, unless the bands are inverted, so it needn't be nearer the real one than the gap without.", "r²SCAN+rVV10 can choose the wrong magnetic order, or give one to a crystal that really has none."], "caution": "Some of these results are doubtful; see the notes after them.", "structure": {"cell": {"a": 7.19, "b": 4.166, "c": 7.957, "beta": 107.49}, "sites": [["Rb", "1a", 0, 0, 0], ["Rb", "1e", 0.5, 0.5, 0], ["Bi", "1f", 0, 0.5, 0.5], ["Pu", "1g", 0.5, 0, 0.5], ["S", "2m", 0.2366, 0, 0.7004], ["S", "2n", 0.2709, 0.5, 0.3023]], "relaxed_in": "r²SCAN+rVV10", "starting_structure": "a calculated one from the Alexandria database"}, "values": {"electron_mass_mₑ": 37, "electron_masses_by_direction_mₑ": {"along b": 24, "at 3° from [101]": 28, "at 3° from [10−1]": "over 50"}, "electron_density_of_states_mass_mₑ": 12, "effective_density_of_conduction_states_at_300_K_per_cm3": 1e+21, "distance_to_the_next_conduction_band_of_its_spin_eV": 0.04, "hole_mass_mₑ": "over 50", "hole_masses_by_direction_mₑ": {"at 2° from a": "over 50", "along b": "over 50", "at 2° from the normal to the ab plane": "over 50"}, "hole_density_of_states_mass_mₑ": 28, "effective_density_of_valence_states_at_300_K_per_cm3": 3.7e+21, "distance_to_the_next_valence_band_of_its_spin_eV": 0.01}, "ground_state": {"method": "r²SCAN+rVV10", "program": "dft", "energy_above_hull_meV_per_atom": 0, "magnetic_order": "antiferromagnetic"}, "notes_on_the_results": {"notes": ["Spin–orbit coupling, which is left out, takes much of r²SCAN+rVV10's gap, so the real masses may be far from these, and even several times lighter.", "Electrons: 23.6 mₑ along b, 28.3 at 3° from [101] and 240 at 3° from [10−1], with a harmonic mean of 36.7. Their density-of-states mass, with all bands and valleys, is 11.7 mₑ. At the edge's own wavevector, the next band of its spin lies 0.07 eV higher. Among the states within 0.1 eV of the edge, that vertical distance falls to about 0.04 eV.", "Holes: 69 mₑ at 2° from a, 100 along b and 1300 at 2° from the normal to the ab plane, with a harmonic mean of 120. Their density-of-states mass, with all bands and valleys, is 27.8 mₑ. At the edge's own wavevector, the next band of its spin lies 0.11 eV lower. Among the states within 0.1 eV of the edge, that vertical distance falls to about 0.01 eV.", "The gap of these bands, 1.07 eV, is well under HSE06's, 2.34, so their edges may be other states than the real ones, or have other shapes.", "The magnetic cell is twice as large as the crystal's primitive cell. That folds the bands, so the next band can be the same one, brought from another wavevector.", "The remaining notes are on the crystal's structure and ground state.", "The ground state's moments on plutonium are the spins alone, without the orbital moments that spin–orbit coupling brings. The real moments on plutonium, and their order, may be quite different, or they may vanish."], "on_the_method": {"known_error": "We have no test on magnets or on bands as narrow as its electrons' and holes', whose masses depend strongly on the functional, and whose real carriers often hop as small polarons."}}, "run_times": {"this_property": ["r²SCAN+rVV10 single point with band energies, 5 runs (16 atoms, 105 k-points, spin-polarised): from 79 s (bands at 40 k-points) to 4.3 min (bands at 320 k-points) on 16 vCPUs (Intel Xeon), summing to 14 min.", "BoltzTraP2, band interpolation and Boltzmann transport (16 atoms, 12 bands, 265 irreducible k-points): 5 s on 4 vCPUs (AMD EPYC).", "Together these used 3.6 vCPU-hours."]}}